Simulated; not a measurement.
{"material": "amorphous B₄₅N₄₅H₁₀ at 2.559 g/cm³", "nominal_atomic_percent": {"B": 45.0, "H": 10.0, "N": 45.0}, "how_its_cells_were_made": "Learned potentials (NEPs) cooled 6 melts of about 108 atoms (starting temperature 4000 K) at 8.8 to 35 K/ps, at the stated density. Of several coolings of each, the amorphous one of lowest energy was annealed by the learned potential PET-MAD. The amorphous ones were 4 from NEP89. VASP, in r²SCAN+rVV10 without spin, then relaxed each glass's atoms at 0 K. Springs hindered gas molecules from forming while it was hot. The density is an input. So fast a quench leaves far more dangling bonds than a real film has, and the composition may really crystallise or unmix.", "cells": 4, "density": {"method": "It's an input.", "g_per_cm3": 2.56}, "pressure": {"method": "The static pressure at that density, in r²SCAN+rVV10 by our DFT code.", "known_error": "It was within 1.5 GPa of VASP's in 19 films. It depends on the quench, and isn't a prediction of a deposited film's stress.", "gpa": 4.9}, "thermal_conductivity": {"method": "Calculated by the harmonic theory of Allen and Feldman, in r²SCAN+rVV10 without spin, by our plane-wave PAW DFT code. That relaxed each cell's atoms again at its volume, to 0.003 eV/Å, and found its force constants by perturbation theory, at 500 eV and the k-point (¼, ¼, ¼). They were interpolated to 4×4×4 wavevectors, with the long-ranged forces of the Born charges. A mode's diffusivity sums its couplings to the others by the heat flux, and we gave that sum's delta function a Gaussian's standard deviation of 2.3 to 2.4 meV, which is four spacings of the lower half of the modes. The modes have Bose–Einstein statistics, and the structure is frozen at every temperature. Anharmonicity, the long free paths of sound waves, any electrons' heat and a film's interfaces are left out.", "known_error": "It failed its check, and can read far too low. For 17 films of silicon nitride, silicon and carbon at room temperature, it gave a median 0.7 of the measured value, and 0.4 to 1.0 for eight in ten. It told them apart no better than one constant does. Hydrogenated silicon came out at a third of the measured value, and a bulk diamond-like carbon at under a tenth. Three carbon films read 0.8 to 1.5 at room temperature, and 0.4 to 0.9 at 100 K.", "numerical_tests": "In tests on ten networks' cells, more k-points moved the value at 300 K by 1% or less, and the Born charges' forces by up to 3%. Twice the atoms raised silicon's by 11%. VASP's force constants, with our own sum, agreed within about 1% in one cell.", "cautions": ["Some of these results are doubtful; see the notes after them."], "at_300_k_w_per_m_k": 1.66, "its_standard_error_over_the_cells": 0.03, "by_cell_at_300_k_w_per_m_k": {"1": 1.7, "2": 1.61, "3": 1.7, "4": 1.62}, "thermal_diffusivity_at_300_k_mm2_per_s": 0.748, "by_temperature_w_per_m_k": {"100 K": 0.426, "150 K": 0.764, "200 K": 1.1, "250 K": 1.4, "300 K": 1.66, "400 K": 2.05, "500 K": 2.32, "600 K": 2.5}, "notes_on_the_results": {"cautions": ["In every cell, halving or doubling the Gaussian changes the value at 100 K by 19 to 24%."]}}, "minimum_thermal_conductivity": {"method": "Cahill and Pohl's formula, for comparison, with the speeds of sound from Voigt's averages of VASP's r²SCAN+rVV10 elastic constants. For those a learned potential proposed how the ions follow a strain.", "known_error": "For 17 films, the value at 300 K was a median 0.75 of the measured one, and 0.55 to 1.5 for eight in ten. It told them apart no better than one constant does.", "longitudinal_and_transverse_speeds_km_per_s": [11.3, 6.57], "at_300_k_w_per_m_k": 1.9, "at_high_temperature_w_per_m_k": 3.6}, "thermodynamics": {"method": "Our harmonic sums over the same r²SCAN+rVV10 modes of our DFT code, at constant volume.", "known_error": "They weren't checked against measurements. They leave out anharmonicity, expansion, the glass transition and the configurational entropy.", "heat_capacity_j_per_g_k": {"100 K": 0.148, "150 K": 0.316, "200 K": 0.503, "250 K": 0.69, "300 K": 0.866, "400 K": 1.17, "500 K": 1.39, "600 K": 1.56}, "vibrational_entropy_at_300_k_j_per_k_and_mole_of_atoms": 6.11, "zero_point_energy_mev_per_atom": 164.0}, "vibrations": {"method": "Our sums over the same harmonic r²SCAN+rVV10 modes and Allen–Feldman diffusivities of our DFT code, with the cells pooled. A participation ratio is 1 where all atoms share a mode's energy equally.", "known_error": "They weren't checked against measurements. In four cells of various glasses, VASP's wavenumbers agreed within about 5 cm⁻¹ (root mean square). So small a cell describes the lowest band poorly, and overstates a localised mode's participation ratio.", "columns": ["per cent of the modes", "their mean diffusivity in mm²/s", "per cent of the conductivity at 300 K", "their mean participation ratio at Γ", "per cent of the infrared intensity at Γ, by the Born charges of every cell"], "by_wavenumber_per_cm": {"0 to 200": [3.7, 1.493, 18.2, 0.33, 0.3], "200 to 400": [12.5, 0.831, 29.8, 0.4, 1.0], "400 to 600": [17.1, 0.712, 26.2, 0.47, 3.9], "600 to 800": [18.3, 0.633, 17.1, 0.45, 7.4], "800 to 1000": [12.7, 0.491, 5.6, 0.36, 10.6], "1000 to 1200": [14.0, 0.284, 2.0, 0.31, 28.6], "1200 to 1400": [13.0, 0.253, 0.9, 0.26, 31.5], "1400 to 1600": [5.2, 0.267, 0.2, 0.19, 12.3], "1600 to 1800": [0.2, 0.079, 0.0, 0.03, 0.4], "1800 to 2000": [0.1, 0.0, 0.0, 0.01, 0.0], "2000 to 2200": [0.2, 0.001, 0.0, 0.01, 0.2], "2200 to 2400": [0.1, 0.001, 0.0, 0.01, 0.1], "2400 to 2600": [0.2, 0.001, 0.0, 0.01, 0.4], "2600 to 2800": [0.1, 0.0, 0.0, 0.01, 0.1], "2800 to 3000": [0.1, 0.009, 0.0, 0.01, 0.4], "3000 to 3200": [0.1, 0.002, 0.0, 0.01, 0.2], "3200 to 3400": [0.7, 0.001, 0.0, 0.01, 0.9], "3400 to 3600": [1.7, 0.001, 0.0, 0.01, 1.3], "3600 to 3800": [0.3, 0.0, 0.0, 0.01, 0.4]}}, "dielectric_response": {"method": "Perturbation theory in r²SCAN+rVV10 by our DFT code, on a shifted 2×2×2 mesh, with the ions' part from the harmonic modes at Γ. One soft mode can dominate that part in a cell, so these are medians over every cell.", "known_error": "These weren't checked against measurements, and defect levels in a quenched cell's gap can inflate them. In 16 cells the electronic constant was a median 7% above that of a method in VASP, and the static one 11%.", "electronic_dielectric_constant": 4.48, "static_dielectric_constant": 7.45, "mean_born_charges_e": {"B": 2.07, "H": 0.3, "N": -2.08}}, "notes_on_the_results": {"remarks": ["2 of the 6 melts ended with crystallites or stacked layers, and are left out."]}, "run_times": ["r²SCAN+rVV10 relaxation, perturbation theory with a field and Allen–Feldman sums in our DFT code, 4 runs (108 to 110 atoms): 381 to 488 s each on 16 vCPUs (AMD EPYC)."]}